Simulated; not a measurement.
{"step": "N–H → bare N + H on a nearby anion", "site": "a dangling bond on N, backed by two Si and one Ga", "place": "1.5 Å into the amorphous Si₃N₄ from interface 1, the Ga face, (0001), of GaN under Si₃N₄", "stack": "Si₃N₄ on the polar faces of GaN", "series": ["the step X–H → bare X + H on a nearby anion (X is the site's own atom), at the dangling bonds in a stack of Si₃N₄ on the polar faces of GaN", "X–H → bare X + H on a nearby anion (X is the site's own atom), at the dangling bond that H156 leaves in a stack of Si₃N₄ on the polar faces of Al₀.₂₅Ga₀.₇₅N, and in stacks of the same bonding, by the channel's share of Al"], "model": "The clean cell has 292 atoms and is 11.5 × 11.5 Å in the plane. It repeats 12 Å of GaN and 11 Å of amorphous Si₃N₄, with no vacuum. In the plane the GaN has r²SCAN's lattice constant (a = 3.184 Å). The film is one small network of about 3.0 g/cm³, which stands in for the glass. 10% of its atoms are H, which its band edges and permittivity leave out. Interface 1 has 13 Ga–N bonds to the film. Interface 2 has seven N–Si bonds to the film, with three threefold N atoms left unbonded to it. Both faces' bonding was chosen by counting electrons, to fill every bond and to offset the crystal's polarisation. In r²SCAN the highest filled level, which lies mostly on N in the film, is 0.4 eV over the channel's valence edge. The cell has one twofold N atom, five fourfold N atoms and one fivefold Si atom. The cell is one of 48 networks that were annealed by switching bonds under a model of springs, with 21 H atoms on chosen sorts of site. The learned potential PET-MAD relaxed the lowest, and r²SCAN chose among eight for a low energy, a clean gap, a small field in the channel and a usual density. The cell was aged until 47 anneals and pushes with PET-MAD proposed nothing that r²SCAN put 0.01 eV lower. r²SCAN then relaxed its atoms and its period. A real interface has many local structures, and this is only one.", "method": "Plane-wave PAW DFT in our DFT code, with waves that fade out about a cutoff of 510 eV and end at 561, the one k-point (¼, ¼, ¼) and 0.01 eV of Gaussian smearing. A model of springs sketched routes for this step, with its possible partners and the sides from which they meet. A learned potential followed those, and proposed 2 routes. The meta-GGA r²SCAN took a single point at each one's top, and relaxed the ends of the lowest 1, with all atoms free in a fixed lattice. It ran a climbing-image nudged elastic band of five inner images on 1 of them. The screened hybrid HSE06 then relaxed that route's ends and band again. The values in the double range-separated hybrid HISS are single points on HSE06's structures. The values in the GGA RPBE are single points on r²SCAN's structures. The periodic images of each stage's fitted dipole are removed by this study's own model of layered dielectrics. Every functional's start, top and end were solved with a search for lower electronic states. This is one step at one site of one model, and another mechanism can be lower. The energies have no vibrations, tunnelling or temperature.", "known_errors": "Against 10 measured activation energies of H₂'s reaction with dangling bonds and of the H's loss, with zero-point terms, HSE06 was 0.35 eV off on average (16% of their size). That missed our marks, but beat predicting no change between like cases. The others' mean misses were: HISS 0.36 eV (17%), r²SCAN 0.39 eV (18%). At the Si and Ge of a channel, its barriers counted from H₂ in the gas were on average 0.33 eV too low (21%), and its energies to free an H atom 0.48 eV too high (18%). Some of the measured barriers count from H₂ dissolved in the oxide, which could move that first error by 0.1 eV (6%) either way. Those are all in Si, SiGe, SiC or SiO₂, and no other material's, passivant's or step's energy was checked. In 162 cases drawn at random, a wider search from another seed found a top over 0.1 eV lower in r²SCAN for 11, by up to 1.05 eV (65% of its barrier). In 124 cases, VASP's r²SCAN barrier on the same structures differed by 0.01 eV on average (0.9%).", "conventions": "The reaction energy is the end's less the start's. Each is this route's own local minimum, with the reactants or the products side by side, and their lowest form can lie well under it. Atoms keep their numbers in the clean stack, but for added ones and the site's own H, which follow those, and z runs across the layers. Each near atom is given in one periodic image, so a bond may cross the cell's edge. An IAO charge is an atom's charge in our DFT code's intrinsic atomic orbitals.", "bonds_in_HSE06": {"broken": ["N155–H293"], "formed": ["N242–H293"]}, "barrier_eV": {"HSE06": 0.41, "HISS": 0.49, "r²SCAN": 0.37, "RPBE": 0.31}, "reverse_barrier_eV": {"HSE06": 0.29, "HISS": 0.38, "r²SCAN": 0.26, "RPBE": 0.19}, "reaction_energy_eV": {"HSE06": 0.12, "HISS": 0.12, "r²SCAN": 0.11, "RPBE": 0.13}, "agreement_of_the_functionals": {"spread_of_the_barrier": "0.18 eV, or 44% of HSE06's barrier", "all_give_the_reaction_energy_one_sign": true}, "paths": {"HSE06": {"distance_along_it_angstrom": [0.0, 0.21, 0.45, 0.69, 0.95, 1.18, 1.43], "uncorrected_energy_eV": [0.0, 0.02, 0.18, 0.41, 0.24, 0.15, 0.13], "lengths_angstrom": {"N155–H293": [1.04, 1.05, 1.12, 1.38, 1.7, 1.91, 2.06], "N242–H293": [1.83, 1.75, 1.55, 1.28, 1.08, 1.04, 1.02]}}, "r²SCAN": {"distance_along_it_angstrom": [0.0, 0.22, 0.45, 0.69, 0.95, 1.2, 1.43], "uncorrected_energy_eV": [0.0, 0.02, 0.16, 0.37, 0.22, 0.13, 0.11], "lengths_angstrom": {"N155–H293": [1.05, 1.06, 1.13, 1.38, 1.7, 1.93, 2.07], "N242–H293": [1.83, 1.75, 1.55, 1.28, 1.08, 1.04, 1.03]}}}, "hydrogen's_vibrations_in_r²SCAN": {"moving_atoms_with_all_others_held": ["H293"], "harmonic_modes_per_cm": {"start": [1090, 1111, 2840], "top": ["1173i", 1328, 1373], "end": [752, 967, 3175]}, "zero_point_energy_to_add_eV": {"barrier": {"H": -0.145, "D": -0.103}, "reverse_barrier": {"H": -0.136, "D": -0.096}, "reaction_energy": {"H": -0.009, "D": -0.006}}}, "rates": {"about": "Estimates as (kT/h) exp(−barrier/kT), with any zero-point term above, and with no entropy or tunnelling. They are for atoms that already lie as at that end, so the supply of a reactant isn't in them. A barrier under 0.15 eV has none, nor has a path with no top between its ends, or an end that is held or that lies over a dip. The isotope ratio is from the harmonic partition functions of the modes above. An error of 0.1 eV is a factor of 18 at 125 °C, and of 6 at 400 °C.", "forward at 125 °C": {"log10_per_second": {"HSE06": 9.6, "HISS": 8.6, "r²SCAN": 10.1, "RPBE": 10.8}, "spread_in_decades": 2.2, "rate_over_that_with_D_for_every_moving_H": 3.6}, "forward at 400 °C": {"log10_per_second": {"HSE06": 11.2, "HISS": 10.6, "r²SCAN": 11.5, "RPBE": 11.9}, "spread_in_decades": 1.3, "rate_over_that_with_D_for_every_moving_H": 2.2}, "reverse at 125 °C": {"log10_per_second": {"HSE06": 11.0, "HISS": 9.8}, "spread_in_decades": 1.2, "rate_over_that_with_D_for_every_moving_H": 3.5}, "reverse at 400 °C": {"log10_per_second": {"HSE06": 12.0, "HISS": 11.3}, "spread_in_decades": 0.7, "rate_over_that_with_D_for_every_moving_H": 2.3}}, "electrons_in_HSE06": {"gap of GaN, eV": 3.21, "start": {"iao_charges": {"H293": 0.32, "N155": -0.91, "N242": -1.16}}, "top": {"iao_charges": {"H293": 0.31, "N155": -0.97, "N242": -1.04}}, "end": {"iao_charges": {"H293": 0.34, "N155": -1.04, "N242": -0.99}}}, "ends_in_HSE06": {"start": [{"atom": "H293", "bonds_angstrom": {"N155": 1.044}}, {"atom": "N155", "bonds_angstrom": {"H293": 1.044, "Si215": 1.785, "Si231": 1.893, "Ga150": 2.197}, "bond_angles_degrees": [84.3, 102.8, 106.4, 111.4, 123.5, 127.2]}, {"atom": "N242", "bonds_angstrom": {"Si197": 1.737, "Si229": 1.754, "Si194": 1.756}, "bond_angles_degrees": [83.2, 87.9, 88.4]}], "end": [{"atom": "H293", "bonds_angstrom": {"N242": 1.025}}, {"atom": "N155", "bonds_angstrom": {"Si215": 1.735, "Si231": 1.795, "Ga150": 2.026}, "bond_angles_degrees": [86.0, 125.5, 128.9]}, {"atom": "N242", "bonds_angstrom": {"H293": 1.025, "Si197": 1.784, "Si229": 1.792, "Si194": 1.817}, "bond_angles_degrees": [83.0, 88.2, 89.2, 116.9, 130.3, 133.2]}]}, "near_atoms_in_HSE06_angstrom": {"start": {"H293": [-0.32, 0.07, -0.34], "N242": [1.03, -0.26, 0.85], "N155": [-1.06, 0.56, -0.89], "Si194": [1.3, 1.37, 1.46], "Si231": [-1.24, 2.28, -0.11], "Si215": [-2.68, 0.28, -0.2], "N280": [0.02, 2.4, 1.08], "Si229": [2.73, -0.31, 0.43], "Si197": [1.47, -0.71, 2.47], "Ga150": [-0.52, 0.1, -2.96], "H159": [1.61, 2.09, -1.44], "N291": [2.92, 1.37, 0.68], "N289": [-3.06, -0.73, 1.1], "N253": [0.35, -3.09, -1.2], "N278": [-2.82, 1.94, 0.46], "N262": [-1.18, -3.05, 1.03], "N277": [1.25, 0.88, 3.18], "N240": [3.4, -1.09, -0.87], "N255": [0.66, -1.99, 3.11], "N285": [3.12, -0.88, 2.07], "N266": [-1.14, 3.52, -1.28], "N272": [-3.98, 0.58, -1.27], "N134": [-2.22, -0.51, -3.67]}, "top, those over 0.1 Å from the start": {"H293": [0.0, 0.0, 0.0], "N242": [0.99, -0.2, 0.79], "N155": [-0.98, 0.52, -0.82], "Ga150": [-0.51, 0.09, -2.86], "N285": [3.04, -0.92, 2.02]}, "end, those over 0.1 Å from the start": {"H293": [0.23, -0.41, 0.27], "Si231": [-1.21, 2.2, -0.18], "Ga150": [-0.54, 0.12, -2.85]}}, "run_times": ["r²SCAN relaxation in our DFT code (292 atoms): 60 s on 16 vCPUs (AMD EPYC).", "r²SCAN single point with a search for lower states in our DFT code, 4 runs (292 atoms): 124 to 662 s each on 16 vCPUs (AMD EPYC, Intel Xeon).", "sketches of the reaction's routes from a model of springs: 4 s on 2 vCPUs (AMD EPYC).", "searches for saddles and their ends with a learned potential, and not DFT (292 atoms): 8 s on one shared H100.", "r²SCAN single point in our DFT code, 2 runs (292 atoms): 67 s each on 16 vCPUs (Intel Xeon).", "r²SCAN relaxation of a reaction's end in our DFT code, 2 runs (292 atoms): 78 to 158 s each on 16 vCPUs (AMD EPYC, Intel Xeon).", "r²SCAN elastic band in our DFT code (292 atoms): 581 s on 16 vCPUs (AMD EPYC).", "HSE06 relaxation in our DFT code (292 atoms): 520 s on 16 vCPUs (AMD EPYC).", "HSE06 single point with a search for lower states in our DFT code (292 atoms): 599 s on 32 vCPUs (AMD EPYC).", "HSE06 relaxation of a reaction's end in our DFT code, 2 runs (292 atoms): 264 to 662 s each on 16 vCPUs (AMD EPYC, Intel Xeon).", "HSE06 elastic band in our DFT code (292 atoms): 2,096 s on 32 vCPUs (AMD EPYC).", "HSE06 single point with a search for lower states in our DFT code, 3 runs (292 atoms): 38 to 50 s each on one H100.", "HISS single point with a search for lower states in our DFT code, 3 runs (292 atoms): 57 to 60 s each on one H100.", "HISS single point with a search for lower states in our DFT code (292 atoms): 620 s on 32 vCPUs (AMD EPYC).", "RPBE single point with a search for lower states in our DFT code, 4 runs (292 atoms): 105 to 217 s each on 16 vCPUs (AMD EPYC, AMD EPYC 9755, Intel Xeon).", "r²SCAN displacements of hydrogen in our DFT code, 3 runs (292 atoms): 232 to 807 s each on 16 vCPUs (AMD EPYC, Intel Xeon)."]}